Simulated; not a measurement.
{"formula": "Ga3BN4", "space_group": "Cm", "property": "relaxed structure and formation energy", "method": {"name": "r²SCAN", "program": "dft", "known_error": "On compounds other than oxides and halides in our tests, it missed measured formation enthalpies by 0.06 eV per atom and volumes by 1.6% on average. Its competing phases and elements may have used one too. Put on one zero, their energies agreed within 0.13 meV per atom in nine of ten, but about one magnetic run in fifty ended in another state."}, "notes": ["A learned potential took the relaxation's first steps, and DFT finished it. No distortion of lower symmetry was looked for, except any that an order of spins or orbitals brings, so the crystal may be unstable against one.", "The hull is built from a list of measured and predicted phases of these elements, in the same method. Most of those were relaxed by a learned potential and then loosely by DFT, which in a few left the potential's cell as it was.", "A label such as Ga1 counts that element's sites, in the structure's order.", "The formation energy is relative to α-Ga, α-rhombohedral B and N₂ molecules.", "The gap in r²SCAN is typically 20 to 30% too narrow, by our tests."], "values": {"formation_energy_eV_per_atom": -0.564, "energy_above_hull_meV_per_atom": 271, "cohesive_energy_eV_per_atom": 4.8, "band_gap_eV": 2.77, "gap_is_direct": true, "least_direct_gap_eV": 2.77, "density_g_per_cm3": 5.77, "volume_Å3_per_atom": 9.93, "magnetic_order": "none", "dimensions_of_bonding": 3, "is_polar": true, "nearest_neighbours_Å": {"B–N": 1.59, "Ga–N": 1.86}, "neighbours": {"Ga1 and Ga2": "4 N at 1.86 to 1.99 Å [GaN₄ tetrahedron, angles 102 to 117°]", "Ga3": "4 N (2 at 1.87, 1 at 1.94 and 1 at 1.96 Å) [GaN₄ tetrahedron, angles 103 to 124°]", "B": "4 N (2 at 1.59 and 2 at 1.80 Å, the nearest two 115° apart)", "N1": "4 Ga (1 at 1.86 and 3 at 1.87 Å)", "N2": "2 B at 1.80 Å and 2 Ga at 1.94 and 1.99 Å", "N3 and N4": "1 B at 1.59 Å and 3 Ga at 1.92 to 1.98 Å"}, "shortest_distances_of_other_pairs_Å": {"Ga–Ga": 2.96}, "lowest_mixture_of_other_formulas": [{"formula": "GaN", "space_group": "P6_3mc", "share_of_atoms": 0.75, "formation_energy_eV_per_atom": -0.653, "structure_is_from": "the Materials Project"}, {"formula": "BN", "space_group": "P6_3/mmc", "share_of_atoms": 0.25, "formation_energy_eV_per_atom": -1.379, "structure_is_from": "the Materials Project"}], "energy_above_that_mixture_meV_per_atom": 271}, "structure": {"cell": {"a": 11.122, "b": 3.045, "c": 5.264, "beta": 117}, "sites": [["Ga", "2a", 0, 0, 0], ["Ga", "2a", 0.2404, 0, 0.5795], ["Ga", "2a", 0.4822, 0, 0.4809], ["B", "2a", 0.7351, 0, 0.0501], ["N", "2a", 0.0517, 0, 0.3894], ["N", "2a", 0.2871, 0, 0.256], ["N", "2a", 0.5748, 0, 0.8993], ["N", "2a", 0.8011, 0, 0.8373]], "relaxed_in": "r²SCAN", "before_relaxation": {"source": "an ordered model of a disordered alloy, made by putting other elements into a structure from the Materials Project or the Crystallography Open Database and relaxing it with the learned potential PET-OMat", "space_group": "Cm", "cell": {"a": 11.219, "b": 3.072, "c": 5.318, "beta": 117.05}, "sites": [["Ga", "2a", 0, 0, 0], ["Ga", "2a", 0.2405, 0, 0.5792], ["Ga", "2a", 0.4819, 0, 0.4805], ["B", "2a", 0.735, 0, 0.0503], ["N", "2a", 0.0514, 0, 0.3894], ["N", "2a", 0.2861, 0, 0.2534], ["N", "2a", 0.5753, 0, 0.8997], ["N", "2a", 0.8003, 0, 0.8387]]}}, "notes_on_the_results": {"notes": ["Through their 4 N, Ga1 and Ga3 each share corners with 9 Ga (Ga–N–Ga 98 to 111°) and 3 B. Through its 4 N, Ga2 shares corners with 8 Ga (Ga–N–Ga 98 to 111°) and 4 B. Through its 4 N, B shares corners with 10 Ga and 2 B (B–N–B 115°).", "Another structure of this formula, one from the Materials Project in space group P-43m, lies 45 meV per atom below the crystal. That structure has a formation energy of −0.609 eV per atom and 9.8 Å³ per atom, and is listed with 8 atoms in its primitive cell. On its own mesh of k-points, that structure's gap is 3.0 eV in r²SCAN.", "No moments survive from a start with parallel spins.", "The band gap is direct, at Γ."]}, "run_times": {"relaxation_and_ground_state": ["The learned potential PET-MAD, first guess at the structure, which DFT may not use (8 atoms): 11 s on 4 vCPUs (AMD EPYC).", "r²SCAN single point, 2 runs (8 atoms): 6 s (135 k-points, spin-polarised) and 8 s (480 k-points) on 4 vCPUs (AMD EPYC).", "r²SCAN relaxation (8 atoms, 135 k-points, 5 steps): 7 s on 4 vCPUs (AMD EPYC).", "r²SCAN single point with band energies, 2 runs (8 atoms, 135 k-points): 4 s (bands at 5 k-points) and 9 s (bands at 204 k-points) on 4 vCPUs (AMD EPYC).", "Together these used 3.0 vCPU-minutes."]}}